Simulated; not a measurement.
{"formula": "Sc4Cu3Ag", "space_group": "Pmmm", "property": "Bader charges", "method": {"name": "r²SCAN, with Bader's analysis of the density", "program": "our DFT code", "known_error": "In our tests on over 100 crystals, our DFT code's and VASP's mean charges of an element differed by 0.01 e in the median, and by about 0.3 e at most, in perchlorates, where our DFT code's match a calculation with all the electrons."}, "notes": ["Sites are numbered by element in the order of the structure's list, and are given only where an element's atoms differ by 0.05 e or more.", "A Bader charge is not an oxidation state: in a salt it's usually smaller, and in an alloy it also counts how the atoms share the space.", "Our own script averages the atoms' charges, and gives any maximum of the density on a bond between two like atoms of a non-metal or metalloid to those atoms.", "Electrons between the atoms, as in an electride, count as an atom's unless the density has a maximum there."], "structure": {"cell": {"a": 3.291, "b": 4.652, "c": 9.26}, "sites": [["Sc", "1a", 0, 0, 0], ["Sc", "1c", 0, 0, 0.5], ["Sc", "2r", 0, 0.5, 0.2389], ["Cu", "1f", 0.5, 0.5, 0], ["Cu", "2s", 0.5, 0, 0.2492], ["Ag", "1h", 0.5, 0.5, 0.5]], "relaxed_in": "r²SCAN", "starting_structure": "a calculated one from the Alexandria database"}, "values": {"mean_charges_e": {"Sc": 1.51, "Cu": -1.5, "Ag": -1.54}, "charges_of_unlike_sites_e": {"Cu1": -1.57, "Cu2": -1.46}, "mean_basin_volumes_Å3": {"Sc": 11.7, "Cu": 22.9, "Ag": 26.0}}, "ground_state": {"method": "r²SCAN", "program": "our DFT code", "energy_above_hull_meV_per_atom": 14, "magnetic_order": "none"}, "notes_on_the_results": {"notes": ["The remaining notes are on the crystal's structure and ground state.", "Another structure of this formula, one built by analogy with a form of Sc₄PdCu₃, in space group P4/mmm, lies 11 meV per atom below the crystal."]}, "run_times": {"this_property": ["Our DFT code, r²SCAN single point with Bader charges (8 atoms, 616 k-points): 29 s on 4 vCPUs (AMD EPYC)."]}}